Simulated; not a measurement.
{"formula": "CaGa2SnO6", "space_group": "R-3", "property": "Seebeck coefficient against doping and temperature", "of": {"carriers": "holes"}, "method": {"name": "Boltzmann equation at a constant relaxation time, on HSE06's bands with spin–orbit coupling, as our own script fitted them to its levels and r²SCAN's", "program": "The DFT code and BoltzTraP2 26.3.1", "known_error": "In our only tests with gaps over 1 eV in r²SCAN, on three oxides and TiCoSb, whose gaps reach 2.2 eV, it fell short of all 14 measured coefficients, typically by a third."}, "notes": ["BoltzTraP2 interpolated the bands from 525 k-points that symmetry leaves distinct, and misses further points near the edges by about 3 meV.", "Each mass is that of one parabolic band with as many holes and the same conductivity or Seebeck coefficient.", "The values without an axis are for grains of all orientations side by side.", "While one sign of carrier conducts, the coefficient depends on how the relaxation time changes with energy, and not on its length. The second set of values has scattering in proportion to the density of states, which in doped crystals missed measurements by more, nearly always falling short, and sometimes had the wrong sign.", "Doping only moves the Fermi level in the static crystal's bands, which is crude at 10²¹ per cm³. Phonon drag and polarons are left out, and whether the crystal can be so doped or so heated isn't calculated.", "The remaining notes are on the crystal's structure and ground state.", "The gap in r²SCAN is typically 20 to 30% too narrow, by our tests."], "caution": "Some of these results are doubtful; see the notes after them.", "values": {"net_doping_per_cm3": [1e+18, 1e+19, 1e+20, 1e+21], "seebeck_coefficient_microvolt_per_K": {"300 K": [817, 619, 421, 226], "600 K": [874, 675, 477, 278], "900 K": [906, 707, 509, 310]}, "seebeck_coefficient_with_scattering_by_density_of_states_microvolt_per_K": {"300 K": [757, 559, 362, 180], "600 K": [846, 647, 449, 254], "900 K": [888, 690, 491, 294]}, "seebeck_coefficient_by_axis_microvolt_per_K": {"a": {"300 K": [818, 619, 421, 226], "600 K": [871, 673, 474, 276], "900 K": [901, 702, 504, 305]}, "c": {"300 K": [804, 606, 409, 222], "600 K": [938, 740, 542, 348], "900 K": [993, 794, 596, 399]}}, "conductivity_over_relaxation_time_1e18_per_ohm_m_s": {"300 K": [0.012, 0.12, 1.2, 11], "600 K": [0.008, 0.08, 0.8, 7.7], "900 K": [0.006, 0.06, 0.6, 5.8]}, "conductivity_over_relaxation_time_by_axis_1e18_per_ohm_m_s": {"a": {"300 K": [0.017, 0.17, 1.7, 16], "600 K": [0.012, 0.12, 1.2, 11], "900 K": [0.0085, 0.085, 0.85, 8.2]}, "c": {"300 K": [0.0011, 0.011, 0.11, 0.97], "600 K": [0.0009, 0.009, 0.09, 0.89], "900 K": [0.00098, 0.0098, 0.098, 0.98]}}, "fermi_level_below_the_valence_band_top_eV": {"300 K": [-0.19, -0.13, -0.07, 0.0], "600 K": [-0.43, -0.31, -0.19, -0.07], "900 K": [-0.69, -0.51, -0.33, -0.15]}, "conductivity_mass_in_electron_masses": {"300 K": [2.4, 2.4, 2.4, 2.5], "600 K": [3.5, 3.5, 3.5, 3.6], "900 K": [4.7, 4.7, 4.7, 4.8]}, "seebeck_mass_in_electron_masses": {"300 K": [12, 12, 12, 12], "600 K": [9.5, 9.5, 9.5, 9.2], "900 K": [8.1, 8.1, 8.1, 7.9]}, "highest_power_factor_over_relaxation_time_1e10_W_per_m_K2_s": {"300 K": 57, "600 K": 60, "900 K": 56}, "doping_at_that_power_factor_per_cm3": {"300 K": 1e+21, "600 K": 1e+21, "900 K": 1e+21}, "seebeck_coefficient_at_that_power_factor_microvolt_per_K": {"300 K": 226, "600 K": 278, "900 K": 310}, "gap_of_these_bands_eV": 4.97}, "structure": {"cell": {"a": 5.201, "c": 16.561}, "sites": [["Ca", "3a", 0, 0, 0], ["Ga", "6c", 0, 0, 0.1823], ["Sn", "3b", 0, 0, 0.5], ["O", "18f", 0.0028, 0.3192, 0.8967]], "relaxed_in": "r²SCAN", "starting_structure": "a calculated one from the Open Quantum Materials Database"}, "ground_state": {"method": "r²SCAN", "program": "dft", "energy_above_hull_meV_per_atom": 53, "magnetic_order": "none"}, "notes_on_the_results": {"notes": ["The bands are r²SCAN's, corrected by a fit to HSE06's own levels at 53 k-points. Near the edges the fit misses a point that is left out of it by about 6 meV, on average.", "The bands have a gap of 4.97 eV, against a gap of 3.95 eV in r²SCAN with spin–orbit coupling.", "Within 0.3 eV of their top, the valence bands have maxima at a point near k = (0.2, 0.2, 0.11) (6 valleys), at a point near k = (0.65, −0.33, 0.2) (2 valleys, 0.04 eV lower), at a point near k = (0.27, 0.4, 0.12) (2 valleys, 0.13 eV lower), at the zone-boundary point k = (0, 0, 1.5) (one valley, 0.16 eV lower) and further off at other points. Here k is in the reciprocal axes of the conventional cell. Valleys with a barrier of under 15 meV between them count as one.", "The highest power factor is sought among the dopings of 10¹⁷ to 10²¹ per cm³ that give the coefficient the carriers' own sign, and leave the Fermi level within 0.5 eV of the gap. At 300, 600 and 900 K it is still rising at one of those limits."]}, "run_times": {"this_property": ["r²SCAN+SOC single point with band energies, 8 runs (10 atoms, 81 k-points): from 8 s (bands at 56 k-points) to 29 s (bands at 137 k-points) on 16 vCPUs, summing to 2.1 min.", "Gaussian-process model of a hybrid's correction to the bands, 3 runs: 2 to 4 s each on 4 vCPUs (AMD EPYC), summing to 9 s.", "HSE06+SOC single point with band energies, 2 runs (10 atoms, 32 k-points, light settings): 2.2 min (bands at 25 k-points) and 2.4 min (bands at 20 k-points) on 16 vCPUs (Intel Xeon).", "BoltzTraP2, band interpolation and Boltzmann transport (10 atoms, 10 bands, 525 irreducible k-points): 9 s on 4 vCPUs (AMD EPYC).", "BoltzTraP2, band interpolation and search for valleys (10 atoms, 10 bands, 525 irreducible k-points): 6 s on 4 vCPUs (AMD EPYC).", "Together these used 1.8 vCPU-hours."]}}